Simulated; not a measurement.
{"formula": "Ba2NiPuO6", "space_group": "Fm-3m", "property": "refractive index and optical absorption", "method": {"name": "r²SCAN+U by independent particles, moved to HSE06's gap, without excitons, local fields, phonons or spin–orbit coupling", "program": "dft", "known_error": "We have no test on magnets, and in our tests on 54 other crystals with direct gaps over 1.2 eV, it missed the refractive index measured below the gap by 3% on average."}, "notes": ["Spin–orbit coupling, which is left out, splits a partly filled f shell, and may change the gap and this spectrum markedly.", "The onsets share the error of HSE06's gap. We have no test on such magnets, and in our tests on four magnetic dioxides of actinides HSE06 missed the measured gap by 0.3 eV on average.", "The remaining notes are on the crystal's structure and ground state.", "A partly filled 5f shell has several states in r²SCAN, and a calculation can end in one that is up to 0.1 eV per atom above the lowest, with another gap and another ranking of the magnetic orders.", "r²SCAN puts the filled 5f levels of plutonium too high and the empty ones too low, so the real gap may be much wider than r²SCAN's, as it was by 1.5 to 2 eV in our tests of three dioxides.", "With spin–orbit coupling a gap in r²SCAN+U is usually too narrow, so it needn't be nearer the real one than the gap without.", "r²SCAN+U can choose the wrong magnetic order, or give one to a crystal that really has none."], "caution": "Some of these results are doubtful; see the notes after them.", "structure": {"cell": {"a": 8.291}, "sites": [["Ba", "8c", 0.25, 0.25, 0.25], ["Ni", "4a", 0, 0, 0], ["Pu", "4b", 0.5, 0.5, 0.5], ["O", "24e", 0.2506, 0, 0]], "relaxed_in": "r²SCAN+U (U = 2.4 eV on Ni)", "starting_structure": "a calculated one from the Alexandria database"}, "values": {"refractive_index_at_long_wavelengths": 2.23, "electronic_permittivity": 4.98, "refractive_index_at_589_nm": 2.33, "abbe_number": null, "onset_of_direct_absorption_at_1_per_μm_eV": 2.75, "onset_above_band_gap_eV": 0.26, "onset_of_direct_absorption_at_10_per_μm_eV": 3.93, "direct_absorption_at_589_nm_per_μm": 0, "efficiency_of_an_ideal_solar_cell_0.5_μm_thick_by_direct_absorption_percent": 6.1}, "ground_state": {"method": "r²SCAN+U", "program": "dft", "energy_above_hull_meV_per_atom": 0, "magnetic_order": "ferromagnetic"}, "notes_on_the_results": {"notes": ["Every transition is moved up by 1.82 eV, which makes the least direct gap 2.54 eV, as in HSE06. The band gap in HSE06 is 2.50 eV, and without phonons nothing is absorbed between the two.", "The transition across r²SCAN+U's least direct gap, at L, is forbidden or nearly so: its Kane energy 2|p|²/m is under 0.01 eV. No transition at that point up to 3.0 eV higher has a mean Kane energy of 1 eV.", "Some polarisation reaches 1 per μm at 2.74 eV, and at 3.40 eV all of them do, a spread of 0.66 eV. In between, the strongest absorption falls back to 0.98 per μm, at 2.98 eV.", "Up to 10 eV, the mean ε₂, smoothed by 0.1 eV, has peaks of 5.8 at 4.8 eV, 4.7 at 6.1 eV and 3.3 at 8.7 eV.", "The mean index rises by 0.0952 from 656 to 486 nm, for an Abbe number of 14.0, which doesn't count, since the crystal absorbs at or near those wavelengths.", "Sunlight (AM1.5G) offers 6.2 mA/cm² above the band gap of 2.50 eV, of which a film 500 nm thick on a mirror, with no reflection at its front, absorbs 3.1. With only the radiative loss of a perfect absorber with that gap, a film's efficiency would be 6.1%. That is as uncertain as the absorption near the edge.", "The shift exceeds the gap that it corrects, so the strength of the absorption near the edge is uncertain. Where that absorption is strong, the index is uncertain too, even at long wavelengths. In a magnet one shift for all transitions is crude, and those within an ion's own shell, which colour many such crystals, are missing. Its magnetic order, with its orbitals, has less symmetry than the given structure, and so adds to any difference between polarisations. Domains, or warmth, would average that part out. With Pu, spin–orbit coupling could lower the edge by anything from almost nothing to about 1.2 eV, and no value from this spectrum is corrected for that. If p, d or f levels of Pu form a band edge, spin–orbit coupling mixes them, which can brighten a weak or forbidden transition, though not one that parity forbids, and can shrink the spread between polarisations. r²SCAN+U misplaces the f levels of Pu, so the transitions from or to them are unreliable.", "The order of its spins splits polarisations that the given structure makes alike, so the spread of the onsets is unsure, and the birefringence may owe something to that order.", "The remaining notes are on the crystal's structure and ground state.", "The ground state's moments on plutonium are the spins alone, without the orbital moments that spin–orbit coupling brings. The real moments on plutonium, and their order, may be quite different, or they may vanish.", "A distortion to a lower symmetry strains the crystal by up to 0.4%, which is averaged out in the structure that is given."]}, "run_times": {"this_property": ["HSE06 single point with band energies, 2 runs (10 atoms, 4×4×4 k-mesh, bands at 1 k-point, spin-polarised): 60 s to 3.8 min each on 16 vCPUs.", "PBEsol+U single point, 2 runs (10 atoms, 16 k-points, spin-polarised): 6 to 7 s each on 4 vCPUs (Intel Xeon).", "PBEsol+U search for the lowest filling of the orbitals (10 atoms, 16 k-points, spin-polarised, light settings): 88 s on 4 vCPUs (Intel Xeon).", "r²SCAN+U single point with independent-particle optics, 2 runs (10 atoms, 320 k-points, spin-polarised): 59 s (1 k-point for the optics, 41 empty bands) and 18 min (58 empty bands, k·p interpolation between the k-points) on 4 vCPUs (Intel Xeon).", "Together these used 2.7 vCPU-hours."]}}